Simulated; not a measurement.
{"formula": "Cu2ZrSeS2", "space_group": "C2/m", "property": "Bader charges", "method": {"name": "r²SCAN, with Bader's analysis of the density", "program": "our DFT code", "known_error": "In our tests on over 100 crystals, our DFT code's and VASP's mean charges of an element differed by 0.01 e in the median, and by about 0.3 e at most, in perchlorates, where our DFT code's match a calculation with all the electrons."}, "notes": ["Sites are numbered by element in the order of the structure's list, and are given only where an element's atoms differ by 0.05 e or more.", "A Bader charge is not an oxidation state: in a salt it's usually smaller, and in an alloy it also counts how the atoms share the space.", "Our own script averages the atoms' charges, and gives any maximum of the density on a bond between two like atoms of a non-metal or metalloid to those atoms.", "The remaining notes are on the crystal's structure and ground state.", "r²SCAN puts Cu's and Ag's filled d levels too high, so such a compound's gap is typically 0.6 to 1.1 eV too narrow, and can close."], "values": {"mean_charges_e": {"Cu": 0.41, "Zr": 2.04, "Se": -0.71, "S": -1.07}, "charges_of_unlike_sites_e": {"S1": -1.02, "S2": -1.12}, "mean_basin_volumes_Å3": {"Cu": 13.4, "Zr": 12.9, "Se": 27.3, "S": 24.4}}, "structure": {"cell": {"a": 18.553, "b": 3.791, "c": 6.609, "beta": 94.97}, "sites": [["Cu", "4i", 0.0413, 0, 0.168], ["Cu", "4i", 0.2921, 0, 0.5464], ["Zr", "4i", 0.3501, 0, 0.9563], ["Se", "4i", 0.4194, 0, 0.6313], ["S", "4i", 0.0862, 0, 0.8512], ["S", "4i", 0.2432, 0, 0.2207]], "relaxed_in": "r²SCAN", "starting_structure": "a calculated one from the Open Quantum Materials Database"}, "ground_state": {"method": "r²SCAN", "program": "our DFT code", "energy_above_hull_meV_per_atom": 6, "magnetic_order": "none"}, "run_times": {"this_property": ["Our DFT code, r²SCAN single point with Bader charges (12 atoms, 160 k-points): 38 s on 4 vCPUs (AMD EPYC)."]}}